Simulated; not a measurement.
{"material": "Nb3Be2", "structure_type": "space group P4/mbm", "space_group": "P4/mbm (127)", "method": "Plane-wave PAW DFT, on a perfect, fully ordered crystal. r²SCAN, PBEsol and RPBE each relaxed it at 0 K within its space group, and searched its primitive cell for a lower electronic or magnetic state. Each keeps its own lattice. The main method is r²SCAN, whose lattice and moments any further method takes, with no such search. Spin–orbit coupling is left out unless it's named. The linearised Boltzmann equation was solved with harmonic phonons and their couplings from density-functional perturbation theory. It leaves out thermal expansion, anharmonicity, defects, and scattering by other electrons or by spins. A mean resistivity is that of the mean conductivity. A mean free path is the Fermi surface's ρλ over the resistivity, unless it's weighted by the current.", "lab_check": "This method missed its lab check. At room temperature the main method differed from the measured phonon-limited resistivities of 10 compounds by a factor of 1.6 on average (7 too low). Studies of one compound can differ by 70%. It differed from 16 less certain values, most of which include defects' resistance, by a factor of 1.9 on average (15 too low).", "conventional_cell_by_method": {"r²SCAN": {"a_A": 6.5087, "c_A": 3.3628}, "PBEsol": {"a_A": 6.4561, "c_A": 3.3325}, "RPBE": {"a_A": 6.5536, "c_A": 3.3864}}, "primitive_cell_in_r²SCAN": {"vectors_A": [[6.5087, 0.0, 0.0], [0.0, 6.5087, 0.0], [0.0, 0.0, 3.3628]], "fractional_sites": [["Nb", 0.0, 0.0, 0.0], ["Nb", 0.5, 0.5, 0.0], ["Nb", 0.1796, 0.6796, 0.5], ["Nb", 0.8204, 0.3204, 0.5], ["Nb", 0.3204, 0.1796, 0.5], ["Nb", 0.6796, 0.8204, 0.5], ["Be", 0.3866, 0.8866, 0.0], ["Be", 0.6134, 0.1134, 0.0], ["Be", 0.1134, 0.3866, 0.0], ["Be", 0.8866, 0.6134, 0.0]]}, "doubts": ["Some of these results are doubtful; see the notes after them."], "by_method": {"r²SCAN": {"resistivity_uohm_cm": {"295 K": {"along a": 48.1, "along c": 29.1, "mean": 39.5}, "373 K": {"along a": 62.8, "along c": 37.7, "mean": 51.4}, "673 K": {"along a": 116.0, "along c": 67.6, "mean": 93.5}}, "at_295_K": {"mean_free_path_nm": {"along a": 2.22, "along c": 2.58}, "current_weighted_mean_free_path_nm": {"along a": 2.57, "along c": 2.89}}, "on_the_0_K_Fermi_surface": {"electron_phonon_coupling": 0.738, "transport_coupling": {"along a": 0.734, "along c": 0.76}, "log_mean_phonon_meV": 19.2, "squared_plasma_energy_eV2": {"along a": 16.3, "along c": 27.5}}}, "PBEsol": {"resistivity_uohm_cm": {"295 K": {"along a": 48.3, "along c": 27.9, "mean": 38.9}, "373 K": {"along a": 62.2, "along c": 35.9, "mean": 50.0}, "673 K": {"along a": 113.0, "along c": 64.4, "mean": 90.1}}, "at_295_K": {"mean_free_path_nm": {"along a": 2.2, "along c": 2.61}, "current_weighted_mean_free_path_nm": {"along a": 2.54, "along c": 2.93}}, "on_the_0_K_Fermi_surface": {"electron_phonon_coupling": 0.723, "transport_coupling": {"along a": 0.736, "along c": 0.749}, "log_mean_phonon_meV": 19.1, "squared_plasma_energy_eV2": {"along a": 15.4, "along c": 27.0}}}, "RPBE": {"resistivity_uohm_cm": {"295 K": {"along a": 49.1, "along c": 29.8, "mean": 40.4}, "373 K": {"along a": 63.8, "along c": 38.6, "mean": 52.4}, "673 K": {"along a": 117.0, "along c": 68.4, "mean": 94.4}}, "at_295_K": {"mean_free_path_nm": {"along a": 2.2, "along c": 2.56}, "current_weighted_mean_free_path_nm": {"along a": 2.57, "along c": 2.88}}, "on_the_0_K_Fermi_surface": {"electron_phonon_coupling": 0.683, "transport_coupling": {"along a": 0.681, "along c": 0.704}, "log_mean_phonon_meV": 18.8, "squared_plasma_energy_eV2": {"along a": 14.9, "along c": 25.0}}}, "r²SCAN with spin–orbit coupling": {"resistivity_uohm_cm": {"295 K": {"along a": 49.9, "along c": 29.4, "mean": 40.5}, "373 K": {"along a": 65.0, "along c": 38.0, "mean": 52.5}, "673 K": {"along a": 119.0, "along c": 68.1, "mean": 95.3}}, "at_295_K": {"mean_free_path_nm": {"along a": 2.17, "along c": 2.56}, "current_weighted_mean_free_path_nm": {"along a": 2.5, "along c": 2.89}}, "on_the_0_K_Fermi_surface": {"electron_phonon_coupling": 0.734, "transport_coupling": {"along a": 0.734, "along c": 0.758}, "log_mean_phonon_meV": 19.2, "squared_plasma_energy_eV2": {"along a": 15.8, "along c": 27.2}}}}, "mean_resistivity_at_295_K": {"range_across_methods_as_percent_of_their_mean": 4.0, "over_copper's_in_the_same_functional": {"r²SCAN": 23.8, "PBEsol": 24.0, "RPBE": 21.7, "r²SCAN with spin–orbit coupling": 24.4}}, "convergence_in_r²SCAN_at_295_K": {"meshes": {"electrons": [10, 10, 16], "phonons": [2, 2, 4], "scattering": [12, 12, 16]}, "compared_with": "only a scattering mesh of half the divisions", "largest_change_of_the_resistivity_along_an_axis_percent": -0.4}, "notes_on_the_results": {"doubts": ["By 673 K its mean free path is as short as 0.98 nm, or a few atomic spacings, where the Boltzmann equation is unreliable."]}, "run_times": ["r²SCAN relaxation of the crystal, with a search for lower electronic states, in the DFT code (10 atoms): 100 s on 32 vCPUs (AMD EPYC 9755).", "PBEsol relaxation of the crystal, with a search for lower electronic states, in the DFT code (10 atoms): 31 s on 32 vCPUs (AMD EPYC).", "RPBE relaxation of the crystal, with a search for lower electronic states, in the DFT code (10 atoms): 90 s on 32 vCPUs (Intel Xeon).", "r²SCAN phonons and phonon-limited resistivity, in the DFT code (10 atoms): 806 s on 32 vCPUs (AMD EPYC).", "PBEsol phonons and phonon-limited resistivity, in the DFT code, 2 runs (10 atoms): 56 to 71 s each on one H100.", "RPBE phonons and phonon-limited resistivity, in the DFT code, 2 runs (10 atoms): 55 to 58 s each on one H100.", "r²SCAN with spin–orbit coupling phonons and phonon-limited resistivity, in the DFT code, 2 runs (10 atoms): 5,851 to 10,381 s each on 32 vCPUs (AMD EPYC 9755, Intel Xeon).", "r²SCAN phonons and phonon-limited resistivity, in the DFT code (10 atoms): 81 s on one H100."]}